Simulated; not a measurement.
{"formula": "AgInTe2", "space_group": "I-42d", "property": "piezoelectric response", "method": {"name": "r²SCAN+rVV10, from the Berry phases and stresses of strained cells, the Born charges and the vibrations at Γ, at 0 K, with the response to a field in r²SCAN", "program": "dft", "known_error": "In our tests of r²SCAN on three crystals like wurtzite, d₃₃ was 2 to 20% from the measured one, and a soft crystal's coefficients, or those whose electrons' and atoms' parts largely cancel, can be much further off."}, "notes": ["The coefficients are the independent ones of one domain, in Voigt's notation, with x along a and y in the plane of a and b. e is for a held strain, and d for a free crystal.", "The values leave out spin–orbit coupling.", "The remaining notes are on the crystal's structure and ground state.", "r²SCAN+rVV10 puts Cu's and Ag's filled d levels too high, so such a compound's gap is typically 0.6 to 1.1 eV too narrow, and can close.", "With spin–orbit coupling a gap in r²SCAN+rVV10 is usually too narrow, so it needn't be nearer the real one than the gap without."], "caution": "Some of these results are doubtful; see the notes after them.", "structure": {"cell": {"a": 6.481, "c": 12.74}, "sites": [["Ag", "4a", 0, 0, 0], ["In", "4b", 0, 0, 0.5], ["Te", "8d", 0.2459, 0.25, 0.125]], "relaxed_in": "r²SCAN+rVV10", "starting_structure": "a measured one from the Crystallography Open Database"}, "values": {"largest_longitudinal_e_C_per_m2": null, "largest_longitudinal_d_pC_per_N": null, "largest_shear_d_pC_per_N": null, "size_of_hydrostatic_d_pC_per_N": null, "largest_longitudinal_g_mV_m_per_N": null, "largest_thickness_coupling_k2_percent": null, "largest_shear_thickness_coupling_k2_percent": null, "largest_clamped_film_e31f_C_per_m2": null, "largest_harvesting_figure_GPa": null, "e_C_per_m2": null, "d_pC_per_N": null}, "ground_state": {"method": "r²SCAN+rVV10", "program": "dft", "energy_above_hull_meV_per_atom": 0, "magnetic_order": "none"}, "notes_on_the_results": {"notes": ["The numbers that follow are only as calculated, and are too unsure to count as results. The response to a field didn't converge with the k-points. The DFT code puts the error of ε∞ at 2.4.", "Piezoelectric stress coefficients, with x along a and y in the plane of a and b: e₁₄ = 0.11 and e₃₆ = 0.06 C/m². Strain coefficients, for a free crystal, as calculated but too unsure to count: d₁₄ = 5.8 and d₃₆ = 3.1 pC/N.", "Elastic constants, with the atoms free and no field: C₁₁ = 55.7, C₁₂ = 39.0, C₁₃ = 39.6, C₃₃ = 54.9, C₄₄ = 19.2 and C₆₆ = 19.4 GPa.", "The longitudinal e is largest in size along (x, y, z) = (0.58, 0.58, 0.58), at +0.11 C/m². Of that, −0.65 comes from the electrons with the atoms held, and +0.76 from the atoms' shifts.", "A plate's most nearly longitudinal thickness vibration has a coupling k² of up to 0.2%, with the plate's normal along (x, y, z) = (0.58, 0.58, 0.57). Along it, the static permittivity with the cell held is 12.2, and the stiffness against stretching is 70 GPa. A shear thickness vibration's k² is up to 0.6%, with the normal along the lattice's [110].", "In a film that its substrate holds in the plane, the transverse coefficient e₃₁,f, which is the charge on its faces for a stretch in the plane, is up to 0.12 C/m² in size, with the film's normal along (x, y, z) = (0.56, 0.56, 0.61). The harvesting figure e₃₁,f²/ε is up to 0.1 GPa, with the normal along (x, y, z) = (0.56, 0.56, 0.61), where the film's relative permittivity is 12.2.", "In size, the largest longitudinal d is 2.8 pC/N, along (x, y, z) = (0.58, 0.58, 0.58). The largest voltage coefficient g of a plate with electrodes on its faces, which is d over the free crystal's permittivity, both along its normal, is 26.2 mV m/N, along (x, y, z) = (0.58, 0.58, 0.57). The largest shear coefficient of any cut is 5.8 pC/N in size, with the field along a, and the shear in the plane normal to the field. The crystal isn't polar, so an equal pressure on all sides gives no polarisation.", "The electrons' and the atoms' parts largely cancel, so e and the figures that follow from it are rough."]}, "run_times": {"this_property": ["r²SCAN+rVV10 finite-difference Γ-point phonons with their ground state (8 atoms, 147 k-points): 3.4 min on 16 vCPUs (AMD EPYC).", "r²SCAN DFPT permittivity and Born charges with their ground state, 2 runs (8 atoms): 5.5 min (147 k-points, 320-point k-mesh for the field's response in a reduced basis) and 19 min (600 k-points, 1,920-point k-mesh for the field's response in a reduced basis) on 16 vCPUs (Intel Xeon).", "r²SCAN+rVV10 single point with Berry-phase polarisation (8 atoms, 7×7×7 k-mesh): 56 s on 4 vCPUs (AMD EPYC).", "r²SCAN+rVV10 single point with Berry-phase polarisation, 4 runs (8 atoms, 7×7×7 k-mesh): 48 to 98 s each on 16 vCPUs (AMD EPYC), summing to 5.1 min.", "Together these used 8.8 vCPU-hours."]}}